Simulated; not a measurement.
{"formula": "HfPd2Zn", "space_group": "I4/mmm", "property": "plasma frequency and Fermi velocity", "method": {"name": "r²SCAN", "program": "The DFT code and BoltzTraP2 26.3.1", "known_error": "In our tests on 28 metals, its plasma frequencies missed the measured ones by 13% in the median and were mostly too high, most of all in the magnets Fe and FeSn, at 1.7 and 2.6 times the measured."}, "notes": ["BoltzTraP2 interpolated the bands from 725 irreducible k-points. The sums over the Fermi surface are at 300 K, without spin–orbit coupling. The plasma frequency is Drude's, unscreened. All electrons are taken to have one mean free path λ, which isn't calculated. Correlations that make electrons heavier are left out."], "values": {"plasma_frequency_eV": 2.47, "rms_fermi_velocity_1e5_m_per_s": 3.88, "resistivity_times_mean_free_path_1e-16_ohm_m2": 38.4, "lowest_plasma_frequency_eV": 2.3, "highest_plasma_frequency_eV": 2.55, "resistivity_times_mean_free_path_along_best_axis_1e-16_ohm_m2": 31.7, "resistivity_times_mean_free_path_along_worst_axis_1e-16_ohm_m2": 42.9}, "structure": {"cell": {"a": 4.044, "c": 7.711}, "sites": [["Hf", "2a", 0, 0, 0], ["Pd", "4d", 0, 0.5, 0.25], ["Zn", "2b", 0, 0, 0.5]], "relaxed_in": "r²SCAN", "starting_structure": "a calculated one from the Open Quantum Materials Database"}, "ground_state": {"method": "r²SCAN", "program": "dft", "energy_above_hull_meV_per_atom": 0, "magnetic_order": "none"}, "notes_on_the_results": {"notes": ["The plasma frequency is 2.55 eV in the ab plane and 2.30 along c, with a root mean square of 2.47. On their own k-mesh, these sums have 0.24 states per eV and atom at the Fermi level.", "The resistivity times λ is 42.9 × 10⁻¹⁶ Ω m² in the ab plane and 31.7 along c, with a harmonic mean of 38.4."]}, "run_times": {"this_property": ["r²SCAN single point with band energies, 5 runs (4 atoms, 800 k-points): from 11 s (bands at 114 k-points) to 21 s (bands at 725 k-points) on 4 vCPUs (AMD EPYC), summing to 85 s.", "BoltzTraP2, band interpolation and Boltzmann transport, 3 runs (4 atoms, 5 bands): from 8 s (114 irreducible k-points) to 17 s (725 irreducible k-points) on 4 vCPUs (AMD EPYC), summing to 33 s.", "Together these used 7.9 vCPU-minutes."]}}